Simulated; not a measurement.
{"formula": "Na4Pt3RhO8", "space_group": "C2/m", "property": "refractive index and optical absorption", "method": {"name": "r²SCAN by independent particles, moved to HSE06's gap, without excitons, local fields, phonons or spin–orbit coupling", "program": "dft", "known_error": "Our tests don't cover a spectrum that fails its checks."}, "notes": ["The remaining notes are on the crystal's structure and ground state.", "The magnetic orders were compared without spin–orbit coupling, which is strong on Rh, and can change which is lowest.", "r²SCAN can choose the wrong magnetic order, or give one to a crystal that really has none."], "caution": "Some of these results are doubtful; see the notes after them.", "structure": {"cell": {"a": 11.808, "b": 6.092, "c": 5.96, "beta": 115.17}, "sites": [["Na", "2a", 0, 0, 0], ["Na", "2b", 0, 0.5, 0], ["Na", "4f", 0.25, 0.25, 0.5], ["Pt", "2c", 0, 0, 0.5], ["Pt", "4e", 0.25, 0.25, 0], ["Rh", "2d", 0, 0.5, 0.5], ["O", "4i", 0.1849, 0, 0.7506], ["O", "4i", 0.3197, 0, 0.2433], ["O", "8j", 0.0391, 0.2506, 0.3211]], "relaxed_in": "r²SCAN", "starting_structure": "a calculated one from the Alexandria database"}, "values": {"refractive_index_at_589_nm": null, "onset_of_direct_absorption_at_1_per_μm_eV": null}, "ground_state": {"method": "r²SCAN", "program": "dft", "energy_above_hull_meV_per_atom": 78, "magnetic_order": "antiferromagnetic"}, "notes_on_the_results": {"notes": ["The unshifted direct gap is under 0.15 eV. The dipoles grow as one over that gap, and a shift doesn't shrink them, so the absorption near the edge can be far too high. So none of the figures in these notes is given as a value.", "Optical spectrum by independent particles, in the DFT code with r²SCAN, without excitons, local fields, phonons or spin–orbit coupling. Every transition is moved up by 1.04 eV, which makes the least direct gap 1.17 eV, as in HSE06. That is also its band gap. The calculated cell, of 32 atoms, is nearly 4 copies of a smaller one, whose bands it folds together, so the least direct gap here may be an indirect gap of that smaller cell.", "The transition across r²SCAN's least direct gap is forbidden or nearly so: its Kane energy 2|p|²/m is under 0.01 eV. No transition at that point up to 3.0 eV higher has a mean Kane energy of 1 eV.", "Averaged over polarisations, absorption reaches 1 per μm (10⁴ cm⁻¹) at 1.21 eV, which is 0.04 eV above the band gap of 1.17 eV, and 10 per μm at 1.43 eV. At 589 nm (2.10 eV) it is 12 per μm.", "Some polarisation reaches 1 per μm at 1.19 eV, and at 1.53 eV all of them do, a spread of 0.35 eV. The first polarisation lies at 54° from c and the last at 32° from a, 88° apart.", "Up to 8 eV, the mean ε₂, smoothed by 0.1 eV, has peaks of 12 at 1.5 eV, 6.1 at 3.8 eV and 6.0 at 6.1 eV.", "With the ions held, the mean permittivity is 7.65 in the static limit, for a long-wave index of 2.77 and a birefringence of 0.994. At 589 nm the mean refractive index is 2.01 (1.65 at 54° from a, 2.18 at 16° from b and 2.26 at 26° from c), with a birefringence of 0.602. That photon's energy lies above the direct gap, so the index there is the real part of a complex one, and can change fast with the wavelength. The mean index rises by 0.3061 from 656 to 486 nm, for an Abbe number of 3.3, which doesn't count, since the crystal absorbs at or near those wavelengths.", "Sunlight (AM1.5G) offers 41.4 mA/cm² above the band gap of 1.17 eV, of which a film 500 nm thick on a mirror, with no reflection at its front, absorbs 39.1. With only the radiative loss of a perfect absorber with that gap, the film's efficiency would be 31.5%.", "The shift exceeds the gap that it corrects, so the strength of the absorption near the edge is uncertain. In a magnet one shift for all transitions is crude, and those within an ion's own shell, which colour many such crystals, are missing. Its magnetic order, with its orbitals, has less symmetry than the given structure, and so adds to any difference between polarisations. Domains, or warmth, would average that part out. If p, d or f levels of Pt form a band edge, spin–orbit coupling mixes them, which can brighten a weak or forbidden transition, though not one that parity forbids, and can shrink the spread between polarisations.", "HSE06 can hold up moments and open a false gap in a compound of a 4d or 5d metal that is really a metal, as many ruthenates and molybdates are.", "The remaining notes are on the crystal's structure and ground state.", "The ground state's band edges weren't searched for again with spin–orbit coupling, so its gap with that may be too wide.", "Without a U, the gap in r²SCAN of a compound with moments on an open d shell can be several times too narrow."]}, "run_times": {"this_property": ["HSE06 single point with band energies (32 atoms, 24 k-points, bands at 4 k-points, spin-polarised): 2.3 min on 16 vCPUs (Intel Xeon).", "r²SCAN single point with independent-particle optics (32 atoms, 224 k-points, 112-point k-mesh for the optics, 283 bands, k·p interpolation between the k-points, spin-polarised): 5.2 min on 16 vCPUs (Intel Xeon).", "r²SCAN single point with independent-particle optics (32 atoms, 224 k-points, 1 k-point for the optics, 77 empty bands, spin-polarised): 8.5 min on 16 vCPUs (Intel Xeon).", "Together these used 4.3 vCPU-hours."]}}